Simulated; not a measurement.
{"step": "Co(iPr-dad)2* → Co(CH3CH(CH3)NCHCNCH(CH3)CH3)(iPr-dad)* + H*", "covered_by": "Cl*, 8 in the cell, or 5.1 a nm²", "abbreviations": {"iPr-dad": "1,4-diisopropyl-1,4-diazabutadiene, C8H16N2"}, "face": "CoSi(100)", "about": "Part of a network of reactions for the thermal atomic layer deposition of CoSi on itself. The slab was cut from the crystal at rev-vdW-DF2's lattice (a = 4.419 Å), and is 7.5 Å thick, with its lowest 50% of atoms held and Co and Si outermost. In rev-vdW-DF2 it had the lowest surface energy, by only 1 to 3%, of 29 endings of 6 low-index faces that aren't polar, each in its smallest cell, at chemical potentials midway between those of the film's equilibria with its two neighbouring solids. In rev-vdW-DF2's tests of this slab with Cl, CO and an adatom, a finer k-mesh than the energies' moved an energy of adsorption by up to 0.008 eV (0.5%), a wider cell (where the site was the same) by 0.005 eV (0.3%), and more held layers by 0.01 eV (0.7%), where the percentages are of those energies' mean size. The clean slab has no moment in rev-vdW-DF2, but r²SCAN+rVV10 has a magnetic state that is 20 meV an atom lower, which isn't used.", "method": "Plane-wave PAW DFT in our DFT code. rev-vdW-DF2 made the structures and vibrations, from starts that learned potentials proposed, and r²SCAN+rVV10, optB88-vdW and RPBE are single points on those structures. optB88-vdW is close kin to rev-vdW-DF2, so their agreement shows little. RPBE has no dispersion, so it binds large fragments too weakly, to the slab and to each other. A star marks what is adsorbed. Energies are electronic, with no zero-point energy unless they say so. PET-MAD ran with D3 dispersion. The slab is Co64Si64, with its lowest 64 atoms held, in a cell of 1.56 nm² by 30 Å, with a dipole correction. Its k-mesh is 2×2 shifted for structures and 2×2 shifted for energies, which are extrapolated from a Gaussian smearing of 0.2 eV. Each energy had a search for lower electronic states. rev-vdW-DF2's also tested for a magnet, and the other methods have spin only where it found one. In a bond or a structure the slab's atoms are marked (s) and the layer's (l), and z is from the slab's highest atom under the layer alone. Atoms count as bonded within 1.22 times the sum of their covalent radii plus 0.1 Å, and hollows of different stacking aren't told apart. Wavenumbers are with the slab held still, so by the reduced mass the stretch of a bond to one of its atoms is too low, by up to about half where that atom is much the lighter. The layer is held still too, so the stretch of a heavy atom's bond to one of its light atoms can be several times too low. The layer's copies are spectators, and whatever the equation names is added to them. Every structure has that same count, which stay whole on the slab but are arranged anew, and its energy is taken against the layer alone, as its own search arranged it, which needn't be the lowest way. What is added can squeeze the spectators into the rest of a small cell, which can cost more than on a wide face at this coverage. Only a metal atom that is added, bare or in a complex, may bond to spectators, and not if one of its ligands is their like. Any other bond to one counts as another species, and so as another step. Whether such a layer would form, or last at a process's temperature, isn't tested here. Each reactant and product is at its lowest found, in a cell of its own with the whole layer. But Co(iPr-dad)2* was sought by landing the free molecule, so a lower form may lie behind a barrier. A path may pass through such a form, and the values still count from the given one.", "the_layer_alone_in_rev-vdW-DF2": {"copies_by_their_bonds": {"Cl to 1 Co and 1 Si": 8}}, "search": "The learned potential PET-MAD began 18 scans and 40 guesses with the bonds half made, tried tops in 112 further arrangements of the spectators, and refined the lowest. Another search began from a low pose of Co(iPr-dad)2* that DFT had relaxed, and DFT also tried pulling that apart. DFT tried only the lowest few paths, and a lower one may exist. Moves between sites, of the spectators too, are taken to be faster than the step.", "known_errors": ["Against 15 barriers of small molecules on Ru, Rh, Ir and NiAl, derived from measurements (three are those of functionals that match molecular beams, one of them RPBE), the mean absolute error was 0.41 eV (46% of the mean size) in rev-vdW-DF2, 0.50 (55%) in r²SCAN+rVV10, 0.35 (39%) in optB88-vdW and 0.16 (18%) in RPBE. On average rev-vdW-DF2 put the 7 from the gas 0.56 eV (77%) too low, the 5 splittings on the surface 0.29 eV (31%) too low and the 3 recombinations 0.28 eV (22%) too high. In rev-vdW-DF2, 29 differences between them of over 0.2 eV (0.87 on average) were 58% off, and 86% had the right sign. So rev-vdW-DF2 missed our pass mark (0.2 eV and 25%, with differences under 50% off and 85% right in sign). RPBE met it. Trends between faces are barely tested. No measured case had a halogen, a precursor or a large ligand, or was on Mo or a silicide.", "In all 26 whole reactions that were checked against tabulated enthalpies (of metal halides, carbonyls and RuO₄), all four methods put the way from the gaseous precursor to the film too far uphill, by a mean 1.6 to 1.9 eV a molecule (47% to 57% of the mean size). Their spread doesn't show this error, and how it's shared among the steps is unknown.", "That check is of clean faces. Among spectators only two values were checked, water's binding among O on Ru and CO's barrier to burning among O on Rh (with 0.44 of a layer, against the measured 0.5), and the mean absolute error was 0.18 eV (20% of the mean size) in rev-vdW-DF2, 0.33 (37%) in r²SCAN+rVV10, 0.18 (21%) in optB88-vdW and 0.27 (30%) in RPBE. These are too few for a pass.", "A lower arrangement may exist. A fragment that is no step's reactant has seldom had such a start.", "Of 161 random states and tops on covered faces, a search twice as long from another seed found one lower by over 0.1 eV for 29 (18%), by 1.12 eV at most, and only a higher one for 25. It found one for 1 of the 2 that had none.", "In 14 random cases with no spin in the narrower cells, VASP's r²SCAN+rVV10 gave the saddles' heights over their two ends within 0.008 eV of this program's on average (1.0% of their mean size), and 0.04 eV at worst."], "outcome": "The top is a saddle that was converged on DFT's forces, with a negative curvature along its mode. DFT relaxations from its two sides gave the structures before and after it. Those could stop at 0.05 eV/Å, so either may be a shelf and no true minimum.", "top_above_the_reactants_eV": {"covered": {"rev-vdW-DF2": 0.76, "r²SCAN+rVV10": 0.72, "optB88-vdW": 0.81, "RPBE": 1.6, "range": "0.88 eV, 90% of their mean size (0.09 eV without RPBE)"}, "clean": {"rev-vdW-DF2": 0.82, "r²SCAN+rVV10": 0.99, "optB88-vdW": 0.85, "RPBE": 0.31}}, "top_above_the_free_molecule_eV": {"covered": {"rev-vdW-DF2": -1.15, "r²SCAN+rVV10": -0.98, "optB88-vdW": -1.47, "RPBE": 2.14, "range": "3.61 eV, 252% of their mean size (0.49 eV without RPBE)", "signs": "differ, but only by RPBE's"}, "clean": {"rev-vdW-DF2": -1.35, "r²SCAN+rVV10": -1.13, "optB88-vdW": -1.44, "RPBE": 1.06}}, "rise_of_the_top_from_the_clean_face_eV": {"rev-vdW-DF2": 0.21, "r²SCAN+rVV10": 0.15, "optB88-vdW": -0.03, "RPBE": 1.08, "range": "1.11 eV, 302% of their mean size (0.24 eV without RPBE)", "signs": "too near zero to tell"}, "rates": {"about": "By transition-state theory, at kT/h over the highest in free energy of the top and the two sides, with no tunnelling, diffusion or count of equivalent paths. Where two fragments meet, a constant is per site, and is to be multiplied by both coverages. The adsorbate's atoms vibrate harmonically on a rigid slab, with imaginary modes and those under 50 cm⁻¹ raised to that, which understates the entropy of what is loosely bound. They leave out the layer's own vibrations and the entropy of its arrangements. The products apart have no energy here, so no rise to them is counted.", "°C": [200, 300, 400], "forward": {"rev-vdW-DF2_zero_point_change_to_the_top_eV": -0.16, "rev-vdW-DF2_prefactor_over_the_top_at_300_°C_per_s": "1.8e+12", "log10_rate_constant_per_s": {"rev-vdW-DF2": [5.9, 7.0, 7.9], "r²SCAN+rVV10": [6.2, 7.3, 8.1], "optB88-vdW": [5.3, 6.6, 7.5], "RPBE": [-3.1, -0.4, 1.6], "range": [9.3, 7.7, 6.5], "range_without_RPBE": [0.9, 0.7, 0.6]}}, "from_the_gas": {"about": "Of an ideal gas that is trapped at every collision, and then either leaves or takes this step, on 15 sites a nm². It assumes a free way to where the path begins, which may be a ready hole in the layer, so the real chance may be orders of magnitude lower.", "collisions_per_site_and_s_at_10_Pa": [4400.0, 4000.0, 3700.0], "log10_chance_per_collision_if_the_way_in_is_free": {"rev-vdW-DF2": [0.0, -0.1, -1.0], "r²SCAN+rVV10": [-0.1, -1.1, -2.2], "optB88-vdW": [0.0, 0.0, 0.0], "RPBE": [-32.5, -28.4, -25.5], "range": [32.5, 28.4, 25.5], "range_without_RPBE": [0.1, 1.1, 2.2]}}}, "in_rev-vdW-DF2": {"apart": {"Co(iPr-dad)2*": "no bond to the slab; Co to a spectator's Cl"}, "along_the_path": {"before": {"eV_against_the_top_on_the_structures_mesh": -0.43, "parting_C41–H42_Å": 1.11, "bonded": "no bond to the slab; Co to a spectator's Cl"}, "top": {"eV_against_the_top_on_the_structures_mesh": 0.0, "parting_C41–H42_Å": 1.7, "bonded": "C to 1 Co; H to 1 Co; Co to a spectator's Cl"}, "after": {"eV_against_the_top_on_the_structures_mesh": -0.2, "parting_C41–H42_Å": 2.34, "bonded": "C to 1 Co; H to 1 Co and 1 Si; Co to a spectator's Cl"}}, "at_the_top": {"bonds_to_the_slab_Å": {"C41–Co(s)": [1.98], "H42–Co(s)": [1.49]}, "own_bonds_Å": {"C2–C6": 1.53, "C6–C8": 1.53, "Co1–N12": 1.93, "C6–N12": 1.49, "N12–C13": 1.33, "C13–C15": 1.4, "Co1–N17": 1.88, "C15–N17": 1.32, "N17–C18": 1.48, "C18–C20": 1.53, "C18–C24": 1.53, "C28–C32": 1.52, "C32–C34": 1.53, "Co1–N38": 1.94, "C32–N38": 1.48, "N38–C39": 1.29, "C39–C41": 1.48, "Co1–N43": 1.95, "C41–N43": 1.31, "N43–C44": 1.47, "C44–C46": 1.54, "C44–C50": 1.52}, "bader_charge_e": 0.73, "bader_charges_e": {"Co1": 1.07, "C2": 0.02, "C6": 0.32, "C8": 0.03, "N12": -1.06, "C13": 0.51, "C15": 0.5, "N17": -1.03, "C18": 0.33, "C20": 0.02, "C24": 0.03, "C28": 0.03, "C32": 0.31, "C34": 0.02, "N38": -1.08, "C39": 0.6, "C41": 0.43, "N43": -1.08, "C44": 0.32, "C46": 0.0, "C50": 0.01}, "work_function_eV": {"the_layer_alone": 5.61, "with_it": 3.97}, "moment_of_the_cell_μB": 0.83, "wavenumbers_cm-1": "642i 33 51 62 73 77 83 93 99 102 119 120 128 132 146 160 170 181 191 202 209 220 226 232 240 253 256 263 273 277 280 286 299 304 326 346 377 383 395 406 411 422 425 449 492 501 509 526 539 580 587 610 614 670 687 773 822 825 857 858 861 863 903 907 908 910 917 921 928 931 932 935 970 1008 1045 1063 1085 1090 1091 1102 1111 1126 1134 1137 1148 1151 1153 1157 1230 1258 1263 1268 1297 1298 1303 1303 1322 1336 1343 1345 1347 1350 1364 1365 1367 1367 1393 1415 1416 1423 1427 1429 1430 1432 1433 1438 1439 1445 1447 1450 1452 1453 1457 1461 1472 1506 1540 1952 2816 2881 2936 2940 2941 2946 2949 2949 2957 2963 2983 3004 3005 3006 3008 3014 3014 3017 3021 3023 3026 3028 3029 3031 3032 3049 3049 3056 3067 3084 3102", "to_the_nearest_spectators_Å": ["Co1–Cl(l) 2.28", "H33–Cl(l) 2.41", "H47–Cl(l) 2.52"], "structure_Å": "Co1 0.00 0.00 3.90; C2 2.59 2.67 6.12; H3 3.32 3.41 5.77; H4 2.99 2.21 7.03; H5 1.66 3.21 6.37; C6 2.36 1.66 4.99; H7 2.15 2.23 4.08; C8 3.61 0.82 4.73; H9 3.87 0.22 5.62; H10 4.46 1.47 4.50; H11 3.47 0.14 3.88; N12 1.19 0.77 5.20; C13 0.92 0.38 6.44; H14 1.52 0.69 7.30; C15 -0.20 -0.45 6.57; H16 -0.59 -0.79 7.53; N17 -0.80 -0.76 5.43; C18 -2.06 -1.54 5.47; H19 -2.21 -1.93 4.46; C20 -1.98 -2.72 6.45; H21 -1.03 -3.27 6.34; H22 -2.80 -3.41 6.24; H23 -2.07 -2.39 7.49; C24 -3.26 -0.65 5.81; H25 -4.17 -1.27 5.83; H26 -3.14 -0.19 6.81; H27 -3.41 0.13 5.07; C28 -1.69 2.56 5.06; H29 -2.28 1.99 5.79; H30 -0.63 2.40 5.25; H31 -1.91 3.63 5.20; C32 -2.06 2.20 3.62; H33 -1.46 2.87 2.97; C34 -3.53 2.46 3.33; H35 -3.77 2.43 2.26; H36 -4.18 1.72 3.84; H37 -3.80 3.46 3.68; N38 -1.61 0.84 3.25; C39 -2.15 0.20 2.26; H40 -3.02 0.61 1.73; C41 -1.54 -1.08 1.84; H42 -2.55 -2.38 1.43; N43 -0.60 -1.42 2.70; C44 0.07 -2.72 2.71; H45 0.35 -2.94 1.66; C46 -0.86 -3.83 3.22; H47 -0.48 -4.81 2.92; H48 -1.88 -3.74 2.81; H49 -0.93 -3.81 4.31; C50 1.36 -2.68 3.52; H51 1.16 -2.50 4.59; H52 1.88 -3.64 3.43; H53 2.05 -1.90 3.15; Co(s) -2.09 -1.87 0.11; Cl(l) 1.21 1.01 2.25; Cl(l) -1.84 5.07 2.05; Cl(l) 1.35 -6.19 1.87"}}, "notes": ["Co(iPr-dad)2* is bound differently on the clean face (H to 1 Co; N to 1 Si; C to 1 Co), so the two faces' values are of unlike states.", "In RPBE the reactant lies above the free molecule at this structure, so barriers and rates from that state mean little there."], "doubts": ["The barrier to getting through the layer from the gas has no estimate here, and may be what limits this step.", "Some of these results are doubtful; see the notes after them."], "notes_on_the_results": {"doubts": ["Co(iPr-dad)2* has a moment, but r²SCAN+rVV10 would make the whole slab a magnet. So that method ran without spin, and its energy includes rev-vdW-DF2's change with spin, of -0.04 eV.", "Co(iPr-dad)2* on the clean face has a moment, but r²SCAN+rVV10 would make the whole slab a magnet. So that method ran without spin, and its energy includes rev-vdW-DF2's change with spin, of -0.00 eV.", "The top has a moment, but r²SCAN+rVV10 would make the whole slab a magnet. So that method ran without spin, and its energy includes rev-vdW-DF2's change with spin, of -0.09 eV.", "The clean face's top has a moment, but r²SCAN+rVV10 would make the whole slab a magnet. So that method ran without spin, and its energy includes rev-vdW-DF2's change with spin, of -0.02 eV."]}, "run_times": ["a search for a fragment's layers with the learned potential PET-MAD (152 atoms): 6,152 s on 16 vCPUs (AMD EPYC).", "anneals by molecular dynamics, and relaxations with a learned potential, and not DFT (136 atoms): 141 s on one shared H100.", "relaxations with a learned potential, and not DFT (136 atoms): 2 s on one shared H100.", "rev-vdW-DF2 relaxation of a slab in our DFT code, 4 runs (136 atoms): 113 to 160 s each on 16 vCPUs (AMD EPYC, Intel Xeon).", "rev-vdW-DF2 single point on a slab in our DFT code, with a search for lower electronic states, 5 runs (136 to 189 atoms): 106 to 4,014 s each on 16 vCPUs (AMD EPYC, Intel Xeon).", "a search for a fragment's poses with the learned potential PET-MAD (181 atoms): 3,180 s on 16 vCPUs (Intel Xeon).", "a search for a step's saddles with the learned potential PET-MAD, 3 runs (181 to 189 atoms): 2,018 to 6,073 s each on 16 vCPUs (AMD EPYC, Intel Xeon).", "a search for a fragment's poses among spectators with the learned potential PET-MAD (189 atoms): 1,384 s on 16 vCPUs (Intel Xeon).", "rev-vdW-DF2 search for a saddle and its ends in our DFT code, with the learned potential PET-MAD choosing the steps, 3 runs (189 atoms): 5,256 to 9,556 s each on 16 vCPUs (Intel Xeon).", "r²SCAN+rVV10 single point on a slab in our DFT code, with a search for lower electronic states, 2 runs (136 to 189 atoms): 252 to 1,494 s each on 16 vCPUs (AMD EPYC, Intel Xeon).", "optB88-vdW single point on a slab in our DFT code, with a search for lower electronic states, 2 runs (136 to 189 atoms): 62 to 3,450 s each on 16 vCPUs (AMD EPYC, Intel Xeon).", "RPBE single point on a slab in our DFT code, with a search for lower electronic states, 2 runs (136 to 189 atoms): 46 to 1,456 s each on 16 vCPUs (AMD EPYC, Intel Xeon).", "rev-vdW-DF2 force constants of an adsorbate by finite differences in our DFT code, 9 runs (189 atoms): 2,429 to 7,043 s each on 16 vCPUs (Intel Xeon)."]}